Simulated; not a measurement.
{"formula": "GaGeTe", "space_group": "R-3m", "property": "point defect", "of": {"defect": "Br on Te's site"}, "method": {"name": "HSE06 supercell at one k-point, with the atoms held where r²SCAN+rVV10 left them after a search in PBEsol, and corrected for its size", "program": "VASP 6.6.1, with our DFT code for the band gap and the permittivities, and pydefect 0.10.1 for the correction", "known_error": "Twenty donors' levels were 0.13 eV from measured ones on average, but the eight deeper than 0.1 eV were 0.3 off and the worst 1.2."}, "notes": ["Only the nearest neighbours are listed, so longer bonds may be left out.", "The remaining notes are on the crystal's structure and ground state.", "Without spin–orbit coupling, a narrow gap in r²SCAN+rVV10 of a compound of Sb, Te, Hg or Tl can be too wide as well as too narrow."], "caution": "Some of these results are doubtful; see the notes after them.", "structure": {"cell": {"a": 4.05, "c": 35.078}, "sites": [["Ga", "6c", 0, 0, 0.2472], ["Ge", "6c", 0, 0, 0.178], ["Te", "6c", 0, 0, 0.3835]], "relaxed_in": "r²SCAN+rVV10", "starting_structure": "a calculated one from the Materials Project"}, "values": {"host_band_gap_eV": 0.9, "stable_charges": [1, -1], "further_charges_may_be_stable": true, "transition_levels": [{"charges": "+1/-1", "above_valence_band_eV": 0.83, "below_conduction_band_eV": 0.07}]}, "ground_state": {"method": "r²SCAN+rVV10", "program": "our DFT code", "energy_above_hull_meV_per_atom": 0, "magnetic_order": "none"}, "notes_on_the_results": {"notes": ["Charges from +1 to −1 were calculated, in a supercell of 48 atoms whose images lie 10.7 Å apart. There, at one mean-value k-point, away from Γ, VASP relaxed ten defect structures with PBEsol, and then, with r²SCAN+rVV10, the best at each charge that the defect held. A relaxation stops, often at its first step in the second functional, once it is predicted to gain under 4 meV more in the first or 8 meV in the second, and that gain is counted. One that runs out of steps may have up to 50 meV left. The size correction (after Kumagai and Oba) uses a static permittivity of 8.3 to 12.7 by axis, from our DFT code's perturbation theory with r²SCAN. That functional gives this crystal a direct gap of only 0.55 eV, so the permittivity is a rough one, from a coarse k-mesh that avoids the points of high symmetry.", "VASP then ran HSE06 on three of the defect's structures and on the perfect cell, with the atoms held. Those are the states that were stable in r²SCAN or might become so, and the hybrid hasn't tested any other charge. The valence-band top is the perfect cell's highest level, moved by r²SCAN's step from its k-point to the true top, and the gap of 0.9 eV is HSE06's by our DFT code. These values leave out spin–orbit coupling, which narrows the ground state's gap by 0.07 eV.", "As the Fermi level rises through the gap, the defect's charge goes from +1 to −1. (+1/−1) lies 0.83 eV above the valence-band top and 0.07 eV below the conduction-band bottom. It takes more than one electron at once, but there the charge 0 lies 0.06 eV higher by a hydrogen-like estimate, so near that a negative U isn't shown.", "Counting from the valence-band top, the study from r²SCAN+rVV10's energies, in the same gap, has (+1/−1) at 0.71 eV.", "At a charge of +1, it has 3 Ga at 2.68 Å, where Te had 3 Ga at 2.66 Å, and lies 0.4 Å off the site. At a charge of −1, it has 2 Ga at 2.55 Å, where Te had 3 Ga at 2.66 Å (of which 1 Ga is now 4.07 Å away), and lies 0.4 Å off the site, and one Ga atom has moved 1.5 Å away from the defect's site.", "The level (+1/−1) lies so near the conduction-band bottom that the charge −1 may not be stable."]}, "run_times": {"this_property": ["Our DFT code, r²SCAN single point, 2 runs (6 atoms): 6 s (64 k-points) and 7 s (338 k-points) on 4 vCPUs (AMD EPYC).", "Our DFT code, r²SCAN single point with band energies, 3 runs (6 atoms): from 7 s (98 k-points, bands at 4 k-points) to 13 s (169 k-points, bands at 88 k-points) on 4 vCPUs (AMD EPYC), summing to 29 s.", "Our DFT code, HSE06 single point with band energies (6 atoms, 100 k-points, bands at 2 k-points): 15 min on 16 vCPUs (AMD EPYC).", "Our DFT code, r²SCAN DFPT permittivity and Born charges with their ground state (6 atoms, 64 k-points): 5.6 min on 4 vCPUs (AMD EPYC).", "Our DFT code, r²SCAN DFPT Γ-point phonons with their ground state (6 atoms, 64 k-points): 9.0 min on 4 vCPUs (AMD EPYC).", "pydefect, finite-size charge corrections, 11 runs: 2 to 3 s each on 4 vCPUs, summing to 24 s.", "Its runs, timed or not, include those on the perfect crystal, and the semilocal search for the defect's structures."]}}